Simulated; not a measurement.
{"property": "binding of a point defect to a dislocation", "host": "InP", "host_structure": "zinc-blende", "dislocation": "perfect 60° dislocation", "burgers_vector": "1/2⟨110⟩, 4.18 Å long", "line": "⟨110⟩", "glide_plane": "{111}", "core": "In core", "form": "glide set, with a 5/7 ring and a single period (rings as seen along the line)", "defect": "interstitial Li", "series": ["Interstitials at the perfect 60° dislocation (In core) in InP, by defect", "Interstitial Li at the dislocations of InP, by dislocation"], "definition": "The defect's energy in the perfect crystal less that at its best place found at the core, each over the same cell without it, so that a positive value means attraction. The defect is defined by the atoms added and removed, and may take any shape. The main value has the Fermi level at the middle of each method's own gap, and on each side the charge that HSE06 makes stable there, among those found. The cores' own bands keep their filling.", "cell": "A periodic cell of 576 atoms, 16.7 Å long along the line, has two straight dislocations of opposite sign. Each lies 20 Å from the nearest other, and the cell was strained to cancel its mean stress, except along the line. They were begun undissociated, and the cell is too small for widely split partials. The two cores are chemically unlike, and can carry opposite charges, which shifts each one's electrostatic potential. One dislocation takes the defect.", "method": "Plane-wave PAW DFT in our DFT code, at 0 K, with no vibrations or spin–orbit coupling. Every run has a cutoff of 330 eV (the middle of its fade, and below the program's default for many elements) and Gaussian smearing of 0.01 eV. r²SCAN relaxed the structures, at its own lattice. The values in HSE06 and a dielectric-dependent r²SCAN hybrid (10.3% exact exchange, which is 1/ε∞ in r²SCAN) are single points on those. Each supercell's energy follows our DFT code's search for lower electronic states, magnetic ones included. The reference is a perfect supercell of 576 atoms with the same length along the line. Forces are under 0.02 eV/Å, at the k-point (¼, ¼, ¼). Charged cells have Kumagai and Oba's correction, with r²SCAN's static permittivity (a mean of 12.7), and the two cells are aligned by the potential at the atoms farthest from the cores. A charge counts only where our own test finds its carriers bound to the defect, and not spread through the cell or along a core. A carrier that only a hybrid's own relaxation would trap is missed.", "search": "At the core the learned potential PET-MAD made 96 relaxations, from unlike hollows and other places and from random leaps. At each charge of the main search another learned potential relaxed 76 starts. In 120 more in all, the interstitial had changed places with a near atom. DFT relaxed 21 structures: the lowest of those, and at other charges its own lowest and some with a bond opened, and some for their likeness to the crystal's best. The perfect crystal was searched likewise, with 5 in DFT.", "known_errors": "This kind of calculation missed its small check against measurements. In Si, r²SCAN binds neutral O 44% and neutral B 90% more strongly than measured, and neutral Au 53% more weakly, though measurements average over sites. A weaker check of sites, mostly against images of nitride alloys, passed with 9 of 10: in eight cases in GaN, AlN and diamond (four from one experiment) r²SCAN puts the solute on the observed side of the core, as its size alone would, and in GaN it picks the dislocation that gathers more Al, but not the one that gathers more Mg. Binding energies in other hosts, and the charge levels, are unchecked. In 15 repeats, a cell with 1.8 times the atoms changed r²SCAN's binding by 0.025 eV (3%) on average, and by up to 0.08 eV (20%) for a charged dopant in GaAs. In 5, a longer line changed it by 0.016 eV (1%) on average. In 29 random cases, two searches from different seeds, one twice as wide and neither with exchanges of atoms, gave main values within 0.05 eV in 25. For a vacancy and an interstitial in SiC they differed by 0.6 and 0.7 eV (19 and 66%). In 6 cases the energy at some charge differed by over 0.1 eV, so the other charges and the levels are less sure. On 67 bindings in 14 semiconductors, r²SCAN in VASP differed by 0.024 eV (2%) on average, and at most by 0.18 eV (43%), for Cu in InP. That leaves out five in which VASP ended in another spin state, and those in which it gave no value. In 58 tests of r²SCAN, PBEsol and RPBE on small cells, these settings gave forces within 0.5% of those at 600 eV with the default cores.", "doubts": ["A charged defect's binding here includes the electrostatic potential of a charged line, which depends on the distance to the other core, and in a real crystal on its screening.", "Some of these results are doubtful; see the notes after them."], "charge": {"at_the_core": 1, "in_the_perfect_crystal": 1}, "binding_energy_eV": {"r²SCAN": -0.01, "HSE06": -0.01, "dielectric-dependent r²SCAN hybrid": -0.01}, "agreement": "At least one is within 0.03 eV of zero, so the sign is unsure. They span 0.00 eV, or 0% of their mean size.", "by_charge": {"+1": {"r²SCAN at the core": "4 P + 6 In at 2.50–3.04 Å, 0.0 μB", "r²SCAN in the perfect crystal": "4 P + 6 In at 2.54–3.05 Å, 0.0 μB", "binding_eV": {"r²SCAN": -0.01, "HSE06": -0.01}}, "0": {"r²SCAN at the core": "4 P + 2 In at 2.43–2.96 Å, 1.0 μB, but not stable while the clean core is neutral, so the core itself may hold these carriers", "r²SCAN in the perfect crystal": "leaves electrons in a band"}, "−1": {"r²SCAN at the core": "3 P + 5 In at 2.68–3.23 Å, 0.0 μB, but not stable while the clean core is neutral, so the core itself may hold these carriers", "r²SCAN in the perfect crystal": "leaves electrons in a band"}, "−2": {"r²SCAN at the core": "leaves electrons in a band", "r²SCAN in the perfect crystal": "not calculated"}, "−3": {"r²SCAN at the core": "3 P + 4 In at 2.69–3.07 Å, 0.0 μB, but not stable while the clean core is neutral, so the core itself may hold these carriers", "r²SCAN in the perfect crystal": "not calculated"}}, "charge_levels": {"about": "Transitions between the charges that count, in eV above the perfect crystal's valence edge, so with no shallow, hydrogen-like ones. HSE06 has only the charges that r²SCAN makes stable in or near its gap, at the core or in the crystal. The core's are given only within the window in which the clean core stays neutral, as judged by the clean array's bands and by opening or forming a bond to trap two carriers, with like trials of one.", "r²SCAN": {"crystal's_gap": 1.03, "in_the_perfect_crystal": "none found", "window": [0.22, 0.89], "at_the_core": "none found", "binding_eV_with_the_Fermi_level_at_the_window's_ends": [-0.01, -0.01]}, "HSE06": {"crystal's_gap": 1.36, "in_the_perfect_crystal": "none found", "window": [0.24, 1.2], "at_the_core": "none found", "binding_eV_with_the_Fermi_level_at_the_window's_ends": [-0.01, -0.01]}}, "by_place": {"about": "r²SCAN's binding at each unlike place that it relaxed, with the charge +1 there and in the perfect crystal.", "columns": ["x from the core's middle (Å)", "y", "the clean site's volume (% over the crystal's)", "nearest atoms", "binding (eV)"], "rows": [[3.2, 5.9, -3.8, "4 P + 6 In at 2.50–3.04 Å", -0.01], [-1.2, -7.8, 4.3, "4 P + 6 In at 2.54–3.14 Å", -0.03], [-6.2, -4.4, 1.8, "4 P + 6 In at 2.54–3.15 Å", -0.08], [1.4, -4.3, 8.4, "4 P + 4 In at 2.52–3.12 Å", -0.13], [4.6, -1.0, 1.1, "4 P + 2 In at 2.46–2.91 Å", -0.14], [-0.4, -0.8, 11.5, "3 P + 3 In at 2.57–3.17 Å", -0.37], [-0.5, 0.9, 6.7, "3 P + 3 In at 2.61–2.94 Å", -0.54]]}, "structures_in_r²SCAN": {"about": "Of the main states. Atoms are given in Å from the guest, with z along the line, and at the core y normal to {111}. The crystal's nearest neighbours are 2.56 Å apart. An interstitial's clean site is the six nearest atoms of the clean cell. A Löwdin charge depends on its basis, and suits only a comparison of the two places.", "clean_core": {"period_ang": 4.18, "in_8.35_ang_of_line": {"rings_of_3_4_5_or_7_atoms": {"5": 2, "7": 6}, "atoms_without_their_four_usual_neighbours": {"In bonded to 1 In and 2 P": 2, "In bonded to 1 In and 3 P": 2}}, "shortest_and_longest_bonds_ang": {"In–P": [2.48, 2.73], "In–In": [2.75, 2.75]}, "least_and_greatest_bond_angle_deg": [92, 144]}, "at_the_core": {"ang_from_the_core's_middle": 6.7, "side": "the extra half-plane's (compressed)", "clean_site's_Voronoi_volume_percent_over_the_crystal's": -3.8, "electron's_potential_energy_at_the_clean_site_over_the_far_atoms'_eV": 0.13, "nearest_atoms": "4 P + 6 In at 2.50–3.04 Å", "host_atoms_that_moved_over_0.3_bonds": 0, "Lowdin_charge_e": 0.75, "moment_added_to_the_cell_muB": 0.0, "charge_correction_eV": 0.06, "atoms": ["Li 0.00 0.00 0.00", "P -1.16 0.88 -2.03", "P -0.05 -2.51 -0.03", "P 2.40 0.75 -0.07", "P -1.15 0.88 2.11", "In -1.19 -1.67 2.15", "In -1.19 -1.67 -2.16", "In 1.30 1.67 2.10", "In -2.42 1.74 0.07", "In 2.41 -1.82 -0.17", "In 1.28 1.65 -2.20"]}, "in_the_perfect_crystal": {"nearest_atoms": "4 P + 6 In at 2.54–3.05 Å", "host_atoms_that_moved_over_0.3_bonds": 0, "Lowdin_charge_e": 0.75, "moment_added_to_the_cell_muB": 0.0, "charge_correction_eV": 0.06, "atoms": ["Li 0.00 0.00 0.00", "P -1.20 0.84 2.07", "P -1.19 0.84 -2.08", "P 2.40 0.84 0.00", "P 0.00 -2.54 -0.01", "In 1.24 1.75 2.15", "In -2.48 1.75 0.00", "In -1.24 -1.76 2.14", "In 1.24 1.75 -2.15", "In -1.24 -1.76 -2.15", "In 2.49 -1.76 0.00"]}}, "notes_on_the_results": {"doubts": ["The defect is hardly bound or is repelled, so the value is only that of the best place tried, 7 Å from the core's middle, and would tend to zero farther out."]}, "run_times": ["r²SCAN relaxation of the host alone in the dipole's cell, with a search for lower electronic states, in our DFT code (576 atoms): 53 s on one H200.", "a search of a defect's sites and shapes, with the learned potential PET-MAD, 2 runs (576 atoms): 186 to 382 s each on 16 vCPUs (AMD EPYC).", "r²SCAN relaxation of the defect in the dipole's cell, with a search for lower electronic states, in our DFT code, 21 runs (577 atoms): 50 to 209 s each on one H100.", "relaxations with a learned potential, and not DFT, 13 runs (577 atoms): 6 to 20 s each on one shared H100.", "r²SCAN relaxation of the host after the guest has left, in the dipole's cell, with a search for lower electronic states, in our DFT code, 4 runs (576 atoms): 56 to 63 s each on one H100.", "HSE06 single point of the defect in the dipole's cell, with a search for lower electronic states, in our DFT code, 4 runs (577 atoms): 122 to 130 s each on one H100.", "HSE06 single point of the host alone in the dipole's cell, with a search for lower electronic states, in our DFT code (576 atoms): 116 s on one H100.", "r²SCAN relaxation of carriers that the clean core traps, in the dipole's cell, with a search for lower electronic states, in our DFT code, 6 runs (576 atoms): 145 to 476 s each on one H100.", "HSE06 single point of carriers that the clean core traps, in the dipole's cell, with a search for lower electronic states, in our DFT code, 3 runs (576 atoms): 125 to 128 s each on one H100.", "dielectric-dependent r²SCAN hybrid single point of the defect in the dipole's cell, with a search for lower electronic states, in our DFT code, 2 runs (577 atoms): 163 to 164 s each on one H100.", "dielectric-dependent r²SCAN hybrid single point of the host alone in the dipole's cell, with a search for lower electronic states, in our DFT code (576 atoms): 153 s on one H100.", "r²SCAN relaxation of the host alone in the perfect supercell, with a search for lower electronic states, in our DFT code (576 atoms): 46 s on one H100.", "r²SCAN relaxation of the defect in the perfect supercell, with a search for lower electronic states, in our DFT code, 5 runs (577 atoms): 48 to 64 s each on one H200.", "HSE06 single point of the defect in the perfect supercell, with a search for lower electronic states, in our DFT code (577 atoms): 107 s on one H200.", "HSE06 single point of the host alone in the perfect supercell, with a search for lower electronic states, in our DFT code (576 atoms): 111 s on one H200.", "dielectric-dependent r²SCAN hybrid single point of the defect in the perfect supercell, with a search for lower electronic states, in our DFT code (577 atoms): 148 s on one H200.", "dielectric-dependent r²SCAN hybrid single point of the host alone in the perfect supercell, with a search for lower electronic states, in our DFT code (576 atoms): 148 s on one H200."]}